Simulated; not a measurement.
{"formula": "ZnWF6", "space_group": "R-3", "property": "magnetocrystalline anisotropy and orbital moments", "method": {"name": "r²SCAN with spin–orbit coupling, in the projected form, by second variation, and then self-consistently", "program": "dft", "known_error": "Our tests hardly cover such a crystal, and so don't give its error. r²SCAN has no unique form for spins that can tilt. On 60 random magnets with small cells, in the DFT code but with older PAW data and coarser k-meshes, the spin–orbit part in its multicollinear form, which we trust less, differed from the projected form's by a median of 21%, and had the other sign for 6."}, "notes": ["These values belong to the calculated collinear order, which may well not be the real one, and another order would have others.", "With 4d and 5d ions we have set three insulators against measurements, whose sizes are uncertain by a factor of two or three. For SrRu₂O₆ and NaOsO₃ r²SCAN gave the measured easy axis, but a smaller size, by up to about five times, or fifteen with canting left out. For (NH₄)₂ReF₆, with rubidium standing in for its ammonium, it gave about twice the size that a powder's susceptibility suggests, and the other sign.", "The anisotropy is for 0 K, and includes the dipolar energy. We haven't tested the orbital moments against measurements.", "The remaining notes are on the crystal's structure and ground state.", "The gap in r²SCAN+U may be too narrow, but a U on Mo or W can also open a gap in a crystal that is really a metal.", "The magnetic orders were compared without spin–orbit coupling, which is strong on W, and can change which is lowest.", "r²SCAN+U can choose the wrong magnetic order, or give one to a crystal that really has none."], "caution": "Some of these results are doubtful; see the notes after them.", "values": {"anisotropy_constant_MJ_per_m3": -46.5, "anisotropy_energy_meV_per_magnetic_atom": -31, "easy_plane_at_right_angles_to": "c", "direction_is_clear_of_the_known_error": null, "field_that_turns_it_out_of_the_plane_T": 530, "spin_magnetisation_T": 0.22, "orbital_moments_μB": {"spins along c": {"W": -0.233, "F": 0.005}, "spins along a": {"W": -0.398, "F": -0.004}}}, "structure": {"cell": {"a": 5.075, "c": 14.202}, "sites": [["Zn", "3a", 0, 0, 0], ["W", "3b", 0, 0, 0.5], ["F", "18f", 0.0069, 0.3712, 0.2503]], "relaxed_in": "r²SCAN+U (U = 3 eV on W)", "starting_structure": "a calculated one from the Materials Project"}, "ground_state": {"method": "r²SCAN+U", "program": "dft", "energy_above_hull_meV_per_atom": 0, "magnetic_order": "ferromagnetic", "kind_of_order_is_decided_in_this_method": false}, "notes_on_the_results": {"notes": ["Its anisotropy is larger than any that has been measured without f electrons, so it is probably much too high.", "These values may be far off, even in sign, since it is an insulator whose W has 2 of one spin's d orbitals, and none of the other's, over 80% full.", "Spin–orbit coupling is added to the collinear state by second variation, and then self-consistently. In r²SCAN the spin moments within atomic spheres are W 0.95, F 0.03 μB. This calculation leaves out the U, so its moments and gap differ from the ground state's. Without spin–orbit coupling, and on a rough k-mesh, the gap is about 0.6 eV. With the coupling, the narrowest in the self-consistent runs is 0.50 eV.", "The spins come out lying in the plane at right angles to c. Along c they cost 30.67 meV per magnetic atom more, so K = −46.52 MJ/m³.", "In meV per magnetic atom, the energy along a less that along c is made of −30.63 from spin–orbit coupling in second variation, −0.03 from making it self-consistent and +0.00 from the dipolar fields between the atoms (without a sample's shape). Half the change in each element's spin–orbit energy is Zn +0.01, W −25.19, F −0.32. That splits what two elements cause together equally between them, and would add up to the first part if second order were exact.", "Orbital moments are means over a site's atoms, projected on orthogonalised (Löwdin) atomic orbitals, in second variation, and positive where parallel to the atom's spin.", "As a magnet it has no easy axis, and so no magnetic hardness.", "The dipolar part is summed over the spin density of the run without spin–orbit coupling. It leaves out each atom's field on itself, taking an atom to be all the points that lie nearest to it. With touching spheres as the atoms, it would be −0.01 meV per magnetic atom, in place of +0.00.", "In its projected form, r²SCAN sees the spin density only along the direction that is being tested, so a tilt of the spins away from that direction has no exchange field.", "The finest k-mesh has 1,568 points, with a smearing of 0.05 eV. The directions are compared by their free energies at that smearing. The PAW data and the cutoff, of 627 eV, are the defaults of the DFT code.", "The remaining notes are on the crystal's structure and ground state.", "The magnetic order is undecided, since the lowest states are too close to rank with confidence.", "The gap depends on the order: in r²SCAN+U and on the same k-points, another state, with opposed spins and no net moment, has a gap that is 0.05 eV wider."]}, "run_times": {"this_property": ["r²SCAN single point, 2 runs (8 atoms, spin-polarised): 9 s (196 k-points) and 12 s (98 k-points) on 8 vCPUs (Intel Xeon).", "NumPy and SciPy, dipolar sum over the spin density: 5 s on 8 vCPUs (Intel Xeon).", "r²SCAN single point with force-theorem magnetic anisotropy, continued from the converged state (8 atoms, 196 k-points, 1,568-point k-mesh for the non-self-consistent bands, spin-polarised): 69 s on 8 vCPUs (Intel Xeon).", "r²SCAN+SOC single point, 2 runs (8 atoms, 1,568 k-points, non-collinear): 1.9 to 9.2 min each on 8 vCPUs (Intel Xeon).", "r²SCAN+SOC single point, with a descent to any lower state, 2 runs (8 atoms, 1,568 k-points, non-collinear): 6.2 to 8.8 min each on 8 vCPUs (Intel Xeon).", "Together these used 3.7 vCPU-hours."]}}